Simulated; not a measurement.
{"reaction": "Mo(CO)5(NMe3) → Mo(CO)4(NMe3) + CO", "what": "Loss of CO from pentacarbonyl(trimethylamine)molybdenum as a neutral molecule, in the gas", "ligands": {"CO": "carbonyl", "NMe3": "trimethylamine"}, "about": "Each species is calculated as one uncharged molecule in vacuum, in its lowest form found, whatever its form in a real solid, liquid or vapour. Molecules are chosen to fill series, and some have never been made.", "series": ["Loss of CO from M(CO)5(NMe3) as a neutral molecule, in the gas", "Loss of CO from Mo(CO)5Z (Z neutral) as a neutral molecule, in the gas"], "method": {"program": "The DFT code, in Gaussian basis sets, with all electrons and scalar relativity (X2C).", "structures": "Shapes, conformers and spins were searched with the learned potential OrbMol-v2. The lowest few of each spin were then relaxed in PBE0-D3(BJ), which also gave the harmonic vibrations. That used x2c-TZVPPall on C and H, and the energies' basis on other atoms.", "energies": "Single points on those structures, each with a search for lower electronic states, in x2c-TZVPPall (quadruple zeta from K on) with added diffuse functions, and with no counterpoise correction. Open shells are unrestricted, and so is a singlet where that lowers it. Each species has the spin that is lowest in ωB97M-V, which is the main method. ωB97M(2) is a double hybrid. Its second-order term can fail badly for a partly filled d shell, above all in the first row.", "CCSD(T)": "On restricted Hartree–Fock orbitals, in x2c-TZVPPall, plus MP2's change on going to x2c-QZVPPall with added diffuse functions. Hf to Hg instead have cc-pwCVTZ-PP and cc-pwCVQZ-PP, with core potentials. The valence is correlated, with any shells just under it, and the rest is frozen. It isn't extrapolated to a complete basis.", "thermal_terms": "An ideal gas at 1 bar, of rigid rotors with PBE0-D3(BJ)'s unscaled harmonic vibrations. The entropy of modes under about 100 cm⁻¹ is damped by Grimme's formula. Only one conformer counts, so entropies and free energies of floppy molecules are rough. All the methods share these terms, and the spin–orbit shift.", "charges_and_bond_orders": "Intrinsic charges and spin populations come from the DFT code's own form of intrinsic atomic orbitals, and bond orders are Wiberg–Mayer indices in similar orbitals.", "spin_orbit_coupling": "Its shift is that of self-consistent two-component PBE0, in a triple-zeta basis with spin–orbit core potentials on heavy atoms. A light degenerate radical has its first-order lowering instead, and a free F, Cl or Br atom has its hydride's shift plus that lowering (an atom's from the DFT code's built-in PBE atom)."}, "check_against_measurements": "On 25 measured binding enthalpies of neutral ligands (mostly CO on transition metals, and amines and ethers on group 13), ωB97M-V is off by a mean of 13 kJ/mol (12%), and misses the marks that were set beforehand. Its changes between like molecules are 52% off, and 23 of the 27 clear ones have the right sign. The other methods' mean errors are PBE0-D3(BJ) 14% (a miss), r²SCAN-D4 17% (a miss), ωB97M(2) 27% (a miss), CCSD(T) 9.9% on 18. CCSD(T)'s leaves out 2 cases with a free Cu atom or opposed spins, withheld by a rule made after this check showed that such values can be far off.", "check_of_the_search": "Of 139 random reactions that were searched again, with 2.5 times the effort and other random starts, 0 of 263 species and 2 of 32 saddles came out over 4 kJ/mol lower. The largest fall in a barrier was 41 kJ/mol (13%). The reaction enthalpies moved by a mean of 0.1 kJ/mol (0.04%). That leaves out 1 whose repeat hadn't ended.", "products_less_reactants": {"enthalpy_at_298_K_kJ_per_mol": {"ωB97M-V": 139.5, "PBE0-D3(BJ)": 154.8, "r²SCAN-D4": 158.4, "ωB97M(2)": 149.2, "CCSD(T)": 141.4}, "agreement": "The 5 values agree on its sign. They span 19 kJ/mol, or 14% of ωB97M-V's.", "its_parts_kJ_per_mol": {"ωB97M-V electronic energy": 146.3, "spin–orbit shift": -0.1, "PBE0-D3(BJ) zero-point energy": -9.7, "heating to 298 K": 2.9}, "PBE0-D3(BJ)_entropy_at_298_K_J_per_mol_K": 157, "ωB97M-V_Gibbs_energy_at_1_bar_kJ_per_mol": {"298 K": 93, "500 K": 60, "700 K": 28}, "D3(BJ)_dispersion's_part_of_PBE0's_value_kJ_per_mol": 13.1}, "the_broken_bond_in_PBE0-D3(BJ)": {"ligand": "CO", "distances_Å": {"Mo–C": 2.039}, "bond_order": 0.83, "relaxed_force_constant_N_per_m": 205, "ligand's_intrinsic_charge_e": -0.09, "ligand's_Bader_charge_e": -0.28, "electronic_energy_to_part_the_unrelaxed_fragments_kJ_per_mol": 191, "their_relaxation_afterwards_kJ_per_mol": {"the rest": -28, "the ligand": -2}}, "ceilings_on_the_rate": {"method": "A rough ceiling, as no path was searched: the equilibrium constant, times the rate at which the two products would rejoin if every collision of hard spheres 5 Å across did so, and at most kT/h. A barrier to rejoining, a change of spin or the need to line up makes the real rate lower, perhaps by powers of ten. It's the forward rate alone, in the high-pressure limit, so a small molecule at a reactor's pressure can be far slower, and a surface far faster. The rates aren't checked against measurements, and an error of 10 kJ/mol changes one 8-fold at 300 °C. The methods share their entropies, whose error can be tenfold too, and isn't in the spread.", "200 °C": {"log10_of_the_rate_per_s": {"ωB97M-V": 2.8, "PBE0-D3(BJ)": 1.1, "r²SCAN-D4": 0.7, "ωB97M(2)": 1.7, "CCSD(T)": 2.6}, "spread_across_methods_in_powers_of_ten": 2.1, "in_ωB97M-V": {"set_by": "the products' parting", "ΔH_kJ_per_mol": 138, "log10_of_the_prefactor_of_exp(−ΔH/RT)_per_s": 18.0}}, "300 °C": {"log10_of_the_rate_per_s": {"ωB97M-V": 5.4, "PBE0-D3(BJ)": 4.0, "r²SCAN-D4": 3.7, "ωB97M(2)": 4.6, "CCSD(T)": 5.3}, "spread_across_methods_in_powers_of_ten": 1.7, "in_ωB97M-V": {"set_by": "the products' parting", "ΔH_kJ_per_mol": 137, "log10_of_the_prefactor_of_exp(−ΔH/RT)_per_s": 18.0}}, "400 °C": {"log10_of_the_rate_per_s": {"ωB97M-V": 7.3, "PBE0-D3(BJ)": 6.1, "r²SCAN-D4": 5.8, "ωB97M(2)": 6.5, "CCSD(T)": 7.1}, "spread_across_methods_in_powers_of_ten": 1.5, "in_ωB97M-V": {"set_by": "the products' parting", "ΔH_kJ_per_mol": 136, "log10_of_the_prefactor_of_exp(−ΔH/RT)_per_s": 17.9}}}, "species": [{"species": "Mo(CO)5(NMe3)", "name": "pentacarbonyl(trimethylamine)molybdenum", "formula": "C8H9MoNO5", "spin": "singlet", "spins_tried": ["singlet", "triplet", "quintet"], "starts_relaxed": {"by the learned potential": 36, "by DFT, until clearly higher": 3}, "in_PBE0-D3(BJ)": {"bonds_to_the_centre": [{"ligand": "CO", "count": 1, "distances_Å": {"Mo–C": 1.964}, "bond_order": 1.07, "relaxed_force_constant_N_per_m": 297, "ligand's_intrinsic_charge_e": -0.09}, {"ligand": "CO", "count": 4, "distances_Å": {"Mo–C": 2.038}, "bond_order": 0.83, "relaxed_force_constant_N_per_m": 205, "ligand's_intrinsic_charge_e": -0.08}, {"ligand": "NMe3", "count": 1, "distances_Å": {"Mo–N": 2.397}, "bond_order": 0.24, "relaxed_force_constant_N_per_m": 91, "ligand's_intrinsic_charge_e": 0.18}], "angles_degrees": {"C–Mo–C": [87, 89, 90, 91, 174, 175], "C–Mo–N": [91, 92, 94, 179]}, "centre's_charge_e": {"intrinsic": 0.25, "Bader": 1.34}, "dipole_moment_D": 6.16, "highest_filled_level_eV": -6.3, "orbital_gap_eV": 4.49, "zero_point_energy_kJ_per_mol": 434.4, "entropy_at_298_K_J_per_mol_K": 566, "strongest_harmonic_infrared_bands_[cm⁻¹,km/mol]": [[626, 125], [2038, 975], [2049, 4378], [2173, 116], [3013, 172]], "atoms_Å": "Mo 0.000 0.000 0.000; C -1.233 -1.001 -1.155; O -1.952 -1.590 -1.828; C -0.183 1.545 -1.316; O -0.343 2.368 -2.091; C -1.646 0.686 0.987; O -2.614 1.030 1.484; C 0.040 -1.632 1.221; O 0.007 -2.578 1.860; C 1.521 -0.766 -1.121; O 2.318 -1.227 -1.796; C 2.063 2.364 0.746; N 1.537 1.171 1.418; C 0.882 1.591 2.661; C 2.670 0.307 1.767; H 2.556 2.077 -0.181; H 2.787 2.883 1.389; H 1.247 3.046 0.514; H 0.481 0.720 3.177; H 0.065 2.273 2.435; H 1.597 2.099 3.322; H 2.313 -0.581 2.285; H 3.373 0.840 2.421; H 3.194 -0.001 0.865"}}, {"species": "Mo(CO)4(NMe3)", "name": "tetracarbonyl(trimethylamine)molybdenum", "formula": "C7H9MoNO4", "spin": "singlet", "spins_tried": ["singlet", "triplet", "quintet"], "starts_relaxed": {"by the learned potential": 58, "by DFT, until clearly higher": 8}, "in_PBE0-D3(BJ)": {"bonds_to_the_centre": [{"ligand": "CO", "count": 2, "distances_Å": {"Mo–C": 2.027}, "bond_order": 0.88, "relaxed_force_constant_N_per_m": 208, "ligand's_intrinsic_charge_e": -0.12}, {"ligand": "CO", "count": 1, "distances_Å": {"Mo–C": 1.908}, "bond_order": 1.32, "relaxed_force_constant_N_per_m": 352, "ligand's_intrinsic_charge_e": -0.1}, {"ligand": "CO", "count": 1, "distances_Å": {"Mo–C": 1.953}, "bond_order": 1.12, "relaxed_force_constant_N_per_m": 300, "ligand's_intrinsic_charge_e": -0.11}, {"ligand": "NMe3", "count": 1, "distances_Å": {"Mo–N": 2.333}, "bond_order": 0.24, "relaxed_force_constant_N_per_m": 99, "ligand's_intrinsic_charge_e": 0.18}], "angles_degrees": {"C–Mo–C": [86, 87, 169], "C–Mo–N": [95, 106, 167]}, "centre's_charge_e": {"intrinsic": 0.27, "Bader": 1.26}, "dipole_moment_D": 8.08, "highest_filled_level_eV": -5.98, "orbital_gap_eV": 3.79, "zero_point_energy_kJ_per_mol": 411.3, "entropy_at_298_K_J_per_mol_K": 525, "strongest_harmonic_infrared_bands_[cm⁻¹,km/mol]": [[1505, 95], [1991, 1197], [2026, 2998], [2136, 215], [3012, 150]], "atoms_Å": "Mo 0.000 0.000 0.000; C -0.090 1.214 -1.621; O -0.072 1.791 -2.609; C 1.811 -0.335 -0.497; O 2.911 -0.528 -0.790; C -0.504 -1.430 -1.231; O -0.804 -2.272 -1.954; C 0.234 -1.475 1.370; O 0.431 -2.384 2.037; C 0.801 1.385 2.783; N 0.087 1.739 1.552; C 0.669 2.971 1.011; C -1.330 1.950 1.847; H 0.764 2.212 3.504; H 1.840 1.162 2.546; H 0.350 0.502 3.231; H 1.705 2.787 0.731; H 0.119 3.282 0.125; H 0.634 3.776 1.757; H -1.476 2.750 2.584; H -1.859 2.228 0.933; H -1.762 1.032 2.254"}}, {"species": "CO", "name": "carbon monoxide", "formula": "CO", "smiles": "[C-]#[O+]", "spin": "singlet"}], "run_times": ["search over shapes, conformers and spins, with the learned potential OrbMol-v2, 3 runs (2 to 24 atoms): 11 to 352 s each on 4 vCPUs (AMD EPYC, Intel Xeon).", "PBE0-D3(BJ) relaxations and vibrations, in the DFT code, 2 runs (22 to 24 atoms): 1,140 to 1,655 s each on 16 vCPUs (AMD EPYC).", "single points in four functionals, with PBE0's charges and bond orders, in the DFT code, 2 runs (22 to 24 atoms): 234 to 435 s each on 16 vCPUs (AMD EPYC).", "PBE0-D3(BJ) relaxations and vibrations, in the DFT code (2 atoms): 6 s on 4 vCPUs (AMD EPYC).", "single points in four functionals, with PBE0's charges and bond orders, in the DFT code (2 atoms): 9 s on 4 vCPUs (AMD EPYC).", "PBE0 single points without and with spin–orbit coupling, in the DFT code, 2 runs (22 to 24 atoms): 31 to 52 s each on 8 vCPUs (AMD EPYC).", "CCSD(T) in a triple-zeta basis, and MP2 in a quadruple-zeta one, in the DFT code, 2 runs (22 to 24 atoms): 44 to 70 s each on one H200.", "PBE0 single points without and with spin–orbit coupling, in the DFT code (2 atoms): 3 s on 4 vCPUs (AMD EPYC).", "CCSD(T) in a triple-zeta basis, and MP2 in a quadruple-zeta one, in the DFT code (2 atoms): 3 s on 4 vCPUs (AMD EPYC).", "PBE0-D3(BJ) single points of the two unrelaxed fragments, in the DFT code (22 atoms): 61 s on 8 vCPUs (AMD EPYC)."]}